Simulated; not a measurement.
{"formula": "VCr2Pd8", "space_group": "C2/m", "property": "electric field gradients and quadrupole couplings", "method": {"name": "r²SCAN", "program": "our DFT code", "known_error": "In our tests on 74 crystals, none a known magnet or with a U, 83 quadrupole couplings lay typically 10% from the measured ones, but small ones can be far off, and in four salts with nearly degenerate d orbitals Fe's Mössbauer splittings were mostly 1.6 to 3 times too large."}, "notes": ["The gradients are for atoms at rest. Vzz is the tensor's principal value of largest size. A coupling is the size of eQVzz/h, for the isotope's tabulated quadrupole moment Q (Stone, IAEA, INDC(NDS)-0833, 2021). A site's number counts its element's sites in the structure's order.", "The gradients are those of the magnetic state, whose order, uneven filling of the orbitals or slight distortion can give a site a gradient or an asymmetry that the structure's symmetry forbids. Where it makes a site's atoms differ, the largest is given. An NQR line leaves out the hyperfine field of that order, which would split it.", "The remaining notes are on the crystal's structure and ground state.", "r²SCAN puts the magnetic metals Cr, Fe and Co too low in energy beside many of their compounds, so one that has been made can seem unstable, most of all where that element is among its competing phases.", "A non-collinear magnetic order, of which none was calculated, may be lower.", "r²SCAN can give a metal moments that are too large, or that the real one lacks, and can choose the wrong order."], "caution": "Some of these results are doubtful; see the notes after them.", "structure": {"cell": {"a": 13.867, "b": 3.93, "c": 6.178, "beta": 106.36}, "sites": [["V", "2a", 0, 0, 0], ["Cr", "4i", 0.2753, 0, 0.356], ["Pd", "4i", 0.095, 0, 0.4499], ["Pd", "4i", 0.1794, 0, 0.9148], ["Pd", "4i", 0.3619, 0, 0.8143], ["Pd", "4i", 0.4557, 0, 0.2698]], "relaxed_in": "r²SCAN", "starting_structure": "a calculated one from the Alexandria database"}, "values": {"sites": {"V": {"Vzz_1e21_V_per_m2": 0.73, "asymmetry": 0.98, "isotope": "51V", "quadrupole_coupling_size_MHz": 0.923, "highest_NQR_line_MHz": 0.178}, "Cr": {"Vzz_1e21_V_per_m2": 0.75, "asymmetry": 0.91, "isotope": "53Cr", "quadrupole_coupling_size_MHz": 2.72, "highest_NQR_line_MHz": 1.53}, "Pd1": {"Vzz_1e21_V_per_m2": 3.72, "asymmetry": 0.24, "isotope": "105Pd", "quadrupole_coupling_size_MHz": 59.4, "highest_NQR_line_MHz": 17.6}, "Pd2": {"Vzz_1e21_V_per_m2": 2.74, "asymmetry": 0.97, "isotope": "105Pd", "quadrupole_coupling_size_MHz": 43.7, "highest_NQR_line_MHz": 11.6}, "Pd3": {"Vzz_1e21_V_per_m2": -6.04, "asymmetry": 0.59, "isotope": "105Pd", "quadrupole_coupling_size_MHz": 96.4, "highest_NQR_line_MHz": 27.3}, "Pd4": {"Vzz_1e21_V_per_m2": 3.52, "asymmetry": 0.95, "isotope": "105Pd", "quadrupole_coupling_size_MHz": 56.2, "highest_NQR_line_MHz": 15.0}}}, "ground_state": {"method": "r²SCAN", "program": "our DFT code", "energy_above_hull_meV_per_atom": 17, "magnetic_order": "antiferromagnetic"}, "notes_on_the_results": {"notes": ["At V, a coarser mesh of k-points changes the gradient by 8%.", "By Löwdin's projections, V's d orbitals hold 3.66 electrons, and dxy + dx²−y² − (dxz + dyz)/2 − dz² is +0.04, with z along the axis of Vzz. These counts move charge from anions to cations, so they compare only between sites with like neighbours, and to about 0.03 electron. A positive imbalance makes Vzz more positive, but uneven p orbitals, which aren't counted, often outweigh it.", "The gradient at Pd1, Pd2, Pd3 and Pd4 is what is left of large parts that cancel. In our repeats of gradients over 0.3 × 10²¹ V/m² that passed our other checks, our DFT code's and VASP's sizes differed by over a quarter at 3 of 36 sites of Pd and 12 of 55 of Pt.", "At Cr, Pd1, Pd2, Pd3 and Pd4, a coarser mesh of k-points may change the gradient by up to a quarter, or by 0.04 × 10²¹ V/m² where it is small.", "Where the asymmetry is near 1, Vzz's sign and axis say little.", "The remaining notes are on the crystal's structure and ground state.", "In its magnetic order, a distortion shifts atoms by up to 0.02 Å, which is averaged out in the structure that is given."]}, "run_times": {"this_property": ["Our DFT code, r²SCAN single point with electric field gradients (22 atoms, 648 k-points, spin-polarised): 4.9 min on 32 vCPUs (Intel Xeon).", "Our DFT code, r²SCAN single point with electric field gradients (22 atoms, 288 k-points, spin-polarised): 5.0 min on 16 vCPUs (Intel Xeon).", "Our DFT code, r²SCAN single point (22 atoms, 320 k-points, spin-polarised): 6.6 min on 16 vCPUs (Intel Xeon).", "Together these used 5.7 vCPU-hours."]}}